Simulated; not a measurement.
{"formula": "LiBaNpTe3", "space_group": "Cmcm", "property": "band gap", "method": {"name": "HSE06, without phonons or spin–orbit coupling", "program": "dft", "known_error": "We have no test on such magnets, and in our tests on four magnetic dioxides of actinides HSE06 missed the measured gap by 0.3 eV on average."}, "notes": ["Whether the gap is direct is judged in the zone of the magnetic cell, which is twice as large as the crystal's primitive cell and folds its bands.", "Spin–orbit coupling, which is left out, splits the 5f bands of neptunium, and may change this gap markedly.", "HSE06 with spin–orbit coupling isn't set up here for magnets.", "The remaining notes are on the crystal's structure and ground state.", "A partly filled 5f shell has several states in r²SCAN, and a calculation can end in one that is up to 0.1 eV per atom above the lowest, with another gap and another ranking of the magnetic orders.", "The ground state's moments on neptunium are the spins alone, without the orbital moments that spin–orbit coupling brings. The real moments on neptunium, and their order, may be quite different, or they may vanish.", "The ground state's band edges weren't searched for again with spin–orbit coupling, so its gap with that may be too wide. The ground state's two gaps alone don't show whether spin–orbit coupling has inverted the bands.", "r²SCAN+rVV10 can choose the wrong magnetic order, or give one to a crystal that really has none."], "structure": {"cell": {"a": 4.589, "b": 14.887, "c": 11.702}, "sites": [["Li", "4c", 0, 0.4728, 0.25], ["Ba", "4c", 0, 0.7496, 0.25], ["Np", "4a", 0, 0, 0], ["Te", "4c", 0, 0.0748, 0.25], ["Te", "8f", 0, 0.3612, 0.0624]], "relaxed_in": "r²SCAN+rVV10", "starting_structure": "a calculated one from the Open Quantum Materials Database"}, "values": {"band_gap_eV": 1.4, "gap_type": "direct", "least_direct_gap_eV": 1.4, "band_gap_with_spin_orbit_eV": null}, "ground_state": {"method": "r²SCAN+rVV10", "program": "dft", "energy_above_hull_meV_per_atom": 0, "band_gap_eV": 0.81, "band_gap_with_spin_orbit_eV": 0.56, "magnetic_order": "antiferromagnetic"}, "run_times": {"this_property": ["HSE06 single point with band energies, 2 runs (24 atoms, 6 k-points, bands at 6 k-points, spin-polarised): 11 to 12 min each on 32 vCPUs (Intel Xeon).", "PBEsol+U single point, 2 runs (24 atoms, 4 k-points, spin-polarised): 34 s to 8.8 min each on 4 vCPUs (Intel Xeon).", "PBEsol+U search for the lowest filling of the orbitals (24 atoms, 4 k-points, spin-polarised, light settings): 6.0 min on 4 vCPUs (Intel Xeon).", "Together these used 14 vCPU-hours."]}}